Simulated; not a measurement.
{"material": "amorphous Lu₀.₆Ta₀.₄O₁.₉ on monolayer WSe₂", "family": "amorphous insulators on monolayer channels", "design": {"channel": "WSe2", "host": "Lu", "guest": "Ta", "share": 0.4, "nitrogen": 0}, "what": "one cell of amorphous Lu₀.₆Ta₀.₄O₁.₉", "formula": "Lu20Ta14O65", "method": "Quenched from the melt with the learned potential PET-MAD, which also gave the vibrations, and relaxed with its cell in r²SCAN (our DFT code). The gap with vibrations is from one snapshot, so its difference from the gap at rest is noisy. A gap is at Γ. It passes over one filled level for every 20 anions, and up to as many empty ones that are spread over fewer than ten atoms. The optical permittivity is from r²SCAN in VASP.", "check_against_measurements": {"summary": "This method failed its check, against 20 barriers for holes by photoemission on MoS₂ and WS₂ of one or more layers. A change of insulator was 1.31 eV off (root mean square), where 0.5 was allowed and predicting no change gives 1.28. The values were 1.0 eV off, and the worst, one each of TiO₂ and ZnO, 2.5 eV. Three changes of channel on silica were 0.95 eV off, against 0.57. Six conduction edges by internal photoemission were from 0.4 eV too low to 1.4 eV too high. These figures are from before hydrogen was tethered to the anions in the melt. The channel's gap, which the barrier for electrons subtracts, is unchecked, as are the density, the permittivity and the bonds.", "properties": {}}, "caveats": ["By our own rule, a cell is partly crystallised if its cations' strongest Bragg peak is over half a perfect crystal's. Glassy ones have 0.15 to 0.4 of it, and some lie between.", "The hybrid's gaps of these glasses can miss those of real films by about 2 eV either way. Silica's is 9.9 eV against a measured 8.9 (Afanas'ev and Stesmans, 2000)."], "quench_ps": 14.1, "partly_crystallised": false, "density_g_cm3": 8.381, "optical_permittivity_zz": 3.785, "gap_ev": {"r2scan": 3.934, "hse06": 5.12, "dielectric_dependent_pbe0": 6.018, "dielectric_dependent_pbe0_with_vibrations": 5.885}, "cations": {"Lu": {"anions_around": 6.2, "median_bond_angstrom": 2.219}, "Ta": {"anions_around": 5.857, "median_bond_angstrom": 1.986}}, "largest_force_left_ev_angstrom": 0.032, "structure_from_learned_potential": {"lattice_angstrom": [[11.147, 0.0, 0.0], [0.0, 11.147, 0.0], [0.0, 0.0, 11.147]], "sites_fractional": [["Lu", 0.6494, 0.2167, 0.188], ["O", 0.0312, 0.3503, 0.3243], ["O", 0.1259, 0.0617, 0.8309], ["O", 0.5696, 0.9384, 0.0206], ["Lu", 0.372, 0.6013, 0.2], ["Ta", 0.0097, 0.1401, 0.5165], ["Ta", 0.663, 0.9928, 0.4042], ["Lu", 0.1807, 0.3817, 0.445], ["O", 0.5977, 0.8848, 0.53], ["O", 0.5317, 0.1183, 0.3515], ["O", 0.4926, 0.5101, 0.7282], ["Lu", 0.9441, 0.7574, 0.4106], ["O", 0.1858, 0.1833, 0.499], ["O", 0.113, 0.5039, 0.8252], ["O", 0.8894, 0.7192, 0.5876], ["Ta", 0.6422, 0.5077, 0.649], ["Lu", 0.1136, 0.3314, 0.9164], ["O", 0.5886, 0.346, 0.534], ["Lu", 0.3008, 0.4773, 0.7412], ["O", 0.5863, 0.8843, 0.298], ["O", 0.9196, 0.5927, 0.3243], ["O", 0.9607, 0.0981, 0.1236], ["O", 0.5521, 0.5311, 0.0123], ["O", 0.9909, 0.6494, 0.0541], ["Ta", 0.3379, 0.1234, 0.0936], ["Lu", 0.8833, 0.433, 0.4199], ["O", 0.4605, 0.8361, 0.8184], ["O", 0.6818, 0.6499, 0.7303], ["Ta", 0.7184, 0.9794, 0.948], ["Lu", 0.7754, 0.3072, 0.9031], ["Lu", 0.6326, 0.7884, 0.1339], ["O", 0.2336, 0.8354, 0.9183], ["O", 0.4187, 0.15, 0.5825], ["O", 0.2195, 0.5836, 0.0938], ["Lu", 0.2169, 0.8964, 0.2977], ["Lu", 0.0814, 0.2238, 0.1928], ["O", 0.942, 0.7113, 0.8277], ["Lu", 0.154, 0.6574, 0.9401], ["O", 0.3798, 0.322, 0.4031], ["O", 0.0119, 0.0815, 0.356], ["Lu", 0.5181, 0.6518, 0.8657], ["O", 0.8323, 0.4955, 0.8952], ["O", 0.7981, 0.4328, 0.6006], ["O", 0.6637, 0.1045, 0.5515], ["O", 0.2715, 0.4964, 0.5609], ["Ta", 0.8522, 0.6446, 0.9613], ["Ta", 0.6395, 0.5, 0.1489], ["O", 0.4788, 0.2003, 0.1172], ["O", 0.0312, 0.4633, 0.5346], ["O", 0.6634, 0.9645, 0.7877], ["O", 0.3779, 0.7363, 0.5599], ["O", 0.2632, 0.1441, 0.2598], ["Ta", 0.8994, 0.9881, 0.2276], ["O", 0.3199, 0.9492, 0.1314], ["O", 0.4496, 0.7438, 0.0533], ["Ta", 0.3861, 0.8862, 0.9712], ["Lu", 0.5102, 0.9894, 0.6687], ["O", 0.8065, 0.1781, 0.738], ["O", 0.3778, 0.0565, 0.9368], ["O", 0.0171, 0.869, 0.2455], ["O", 0.6598, 0.3464, 0.7494], ["O", 0.0496, 0.2161, 0.674], ["O", 0.3274, 0.9791, 0.4249], ["O", 0.8805, 0.9642, 0.8593], ["O", 0.4149, 0.5629, 0.3998], ["O", 0.1588, 0.68, 0.6344], ["Ta", 0.7276, 0.2543, 0.6114], ["O", 0.4846, 0.4304, 0.2176], ["Lu", 0.516, 0.738, 0.4198], ["Lu", 0.2834, 0.7979, 0.7224], ["O", 0.8153, 0.9072, 0.3867], ["Lu", 0.0596, 0.5308, 0.1984], ["O", 0.0462, 0.3804, 0.0868], ["Lu", 0.247, 0.1468, 0.6992], ["O", 0.2711, 0.3033, 0.8006], ["O", 0.7262, 0.7697, 0.9304], ["O", 0.7917, 0.9146, 0.1112], ["Ta", 0.5166, 0.4283, 0.3949], ["O", 0.3217, 0.9739, 0.6884], ["O", 0.8674, 0.2365, 0.4989], ["Ta", 0.3737, 0.1376, 0.4202], ["O", 0.9655, 0.0123, 0.6146], ["O", 0.3375, 0.75, 0.32], ["O", 0.2119, 0.2183, 0.0421], ["O", 0.5743, 0.6422, 0.2477], ["O", 0.1337, 0.7712, 0.4271], ["O", 0.7582, 0.0957, 0.2879], ["O", 0.7575, 0.6245, 0.1138], ["Lu", 0.9994, 0.5816, 0.6763], ["O", 0.9535, 0.2286, 0.8998], ["O", 0.6128, 0.5705, 0.4936], ["Lu", 0.8031, 0.8118, 0.7297], ["O", 0.6788, 0.3972, 0.3128], ["O", 0.7148, 0.1393, 0.9961], ["Ta", 0.2519, 0.6523, 0.4749], ["O", 0.2007, 0.5443, 0.3362], ["O", 0.7217, 0.3624, 0.0845], ["Ta", 0.9727, 0.0967, 0.7914], ["O", 0.3266, 0.6354, 0.8411]]}, "structure_after_r2scan": {"lattice_angstrom": [[11.171, 0.182, 0.147], [0.182, 11.267, -0.023], [0.147, -0.023, 11.138]], "sites_fractional": [["Lu", 0.6373, 0.2099, 0.1786], ["O", 0.035, 0.3571, 0.3246], ["O", 0.1233, 0.0417, 0.8114], ["O", 0.5702, 0.9355, 0.0263], ["Lu", 0.3761, 0.601, 0.2028], ["Ta", 0.011, 0.1435, 0.5097], ["Ta", 0.6605, 0.995, 0.4005], ["Lu", 0.1803, 0.3894, 0.4474], ["O", 0.5943, 0.8891, 0.5286], ["O", 0.5279, 0.1163, 0.3422], ["O", 0.4927, 0.5062, 0.7353], ["Lu", 0.9435, 0.7622, 0.4111], ["O", 0.1862, 0.192, 0.494], ["O", 0.1186, 0.5083, 0.8274], ["O", 0.8891, 0.7203, 0.5888], ["Ta", 0.6426, 0.5056, 0.6537], ["Lu", 0.1028, 0.3323, 0.9103], ["O", 0.5842, 0.3465, 0.5407], ["Lu", 0.3044, 0.4719, 0.7447], ["O", 0.593, 0.8809, 0.2979], ["O", 0.9226, 0.5983, 0.3274], ["O", 0.9602, 0.1022, 0.1232], ["O", 0.5497, 0.5293, 0.0233], ["O", 0.9904, 0.6434, 0.0547], ["Ta", 0.3349, 0.1285, 0.0858], ["Lu", 0.8817, 0.4394, 0.42], ["O", 0.463, 0.8287, 0.8238], ["O", 0.6812, 0.6426, 0.7403], ["Ta", 0.7183, 0.9754, 0.9514], ["Lu", 0.7745, 0.3005, 0.9022], ["Lu", 0.6357, 0.7826, 0.1337], ["O", 0.2381, 0.8355, 0.9269], ["O", 0.4148, 0.1476, 0.5746], ["O", 0.223, 0.5935, 0.0996], ["Lu", 0.2131, 0.8945, 0.2954], ["Lu", 0.0808, 0.2256, 0.1915], ["O", 0.9389, 0.7043, 0.8281], ["Lu", 0.1574, 0.6612, 0.9445], ["O", 0.3814, 0.3272, 0.41], ["O", 0.0203, 0.0816, 0.3497], ["Lu", 0.5139, 0.6455, 0.8746], ["O", 0.8423, 0.4823, 0.8994], ["O", 0.7927, 0.4245, 0.5973], ["O", 0.6627, 0.1062, 0.547], ["O", 0.2606, 0.5059, 0.569], ["Ta", 0.8551, 0.6327, 0.9629], ["Ta", 0.6433, 0.4954, 0.1557], ["O", 0.4719, 0.2096, 0.0991], ["O", 0.0244, 0.4653, 0.5382], ["O", 0.6624, 0.9573, 0.7917], ["O", 0.378, 0.7391, 0.5608], ["O", 0.2671, 0.1682, 0.2529], ["Ta", 0.8993, 0.9906, 0.2231], ["O", 0.318, 0.9588, 0.1336], ["O", 0.4521, 0.7439, 0.0596], ["Ta", 0.3891, 0.8857, 0.9759], ["Lu", 0.5158, 0.9957, 0.6704], ["O", 0.8027, 0.1726, 0.735], ["O", 0.3829, 0.0516, 0.933], ["O", 0.0177, 0.8694, 0.2412], ["O", 0.6609, 0.3462, 0.7523], ["O", 0.046, 0.2117, 0.6706], ["O", 0.3143, 0.9906, 0.4139], ["O", 0.8785, 0.9601, 0.8553], ["O", 0.4153, 0.5653, 0.4085], ["O", 0.1596, 0.6991, 0.636], ["Ta", 0.727, 0.2528, 0.6099], ["O", 0.4898, 0.4277, 0.2256], ["Lu", 0.5184, 0.7392, 0.4212], ["Lu", 0.2886, 0.8034, 0.7266], ["O", 0.8173, 0.914, 0.3854], ["Lu", 0.0652, 0.532, 0.2012], ["O", 0.0519, 0.384, 0.0867], ["Lu", 0.2431, 0.144, 0.6911], ["O", 0.2631, 0.2981, 0.7937], ["O", 0.7291, 0.7628, 0.9384], ["O", 0.796, 0.9145, 0.1088], ["Ta", 0.5178, 0.4301, 0.4027], ["O", 0.3315, 0.9738, 0.6877], ["O", 0.866, 0.2365, 0.4927], ["Ta", 0.3679, 0.1436, 0.4134], ["O", 0.9674, 0.0155, 0.604], ["O", 0.3406, 0.7517, 0.3231], ["O", 0.2015, 0.2086, 0.0284], ["O", 0.5757, 0.6409, 0.2515], ["O", 0.1321, 0.7724, 0.4249], ["O", 0.7537, 0.0955, 0.2814], ["O", 0.76, 0.6143, 0.1157], ["Lu", 0.0146, 0.5912, 0.676], ["O", 0.953, 0.2199, 0.8946], ["O", 0.6117, 0.5714, 0.5008], ["Lu", 0.7968, 0.8025, 0.7369], ["O", 0.6839, 0.4069, 0.32], ["O", 0.7092, 0.135, 0.9954], ["Ta", 0.2542, 0.6587, 0.4778], ["O", 0.2052, 0.5481, 0.3392], ["O", 0.7201, 0.3543, 0.0873], ["Ta", 0.9707, 0.0878, 0.7831], ["O", 0.3258, 0.6327, 0.843]]}, "run_times": ["r²SCAN and HSE06 on the channel in our DFT code, 2 runs (3 to 12 atoms): 24 to 45 s each on 16 vCPUs (AMD EPYC, Intel Xeon).", "melt, quench and vibrations of the glass with PET-MAD, 6 runs (99 atoms): 1,550 to 3,095 s each on 4 vCPUs (AMD EPYC).", "r²SCAN relaxation of the glass in our DFT code, 6 runs (99 atoms): 196 to 558 s each on 16 vCPUs (AMD EPYC, Intel Xeon).", "levels of the glass in our DFT code, once with HSE06 and twice with dielectric-dependent PBE0, 6 runs (99 atoms): 344 to 641 s each on 16 vCPUs (AMD EPYC).", "melt and quench of the film with PET-MAD, 16 runs (128 atoms): 2,063 to 2,522 s each on 4 vCPUs (AMD EPYC).", "relaxation of the sheet on the film with PET-MAD and D3, 16 runs (164 atoms): 469 to 928 s each on 4 vCPUs (AMD EPYC).", "r²SCAN+rVV10 relaxation of the stack in our DFT code, 16 runs (164 atoms): 103 to 261 s each on 16 vCPUs (AMD EPYC)."]}